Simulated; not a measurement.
{"series": "CH3C(CH3)OH*, on the clean faces of conductors", "what_changes": "the face", "about": "These values are gathered from the members' own records, and the series may have further members that aren't given here. A pair of members is compared in the methods that have both. The methods disagree on it if two put it in opposite orders, each by more than any stated margin, and it's otherwise too close to tell if one is within that margin. Signs are counted likewise. A percentage is null where the mean size is within the margin. Agreement between methods doesn't show that they're right.", "quantities": [{"quantity": "the energy of 3 CH4(g) + H2O(g) → CH3C(CH3)OH* + 3.5 H2(g), in eV", "methods_and_checks": ["Plane-wave PAW DFT. rev-vdW-DF2 made the structures and vibrations, from starts that learned potentials proposed, and r²SCAN+rVV10, optB88-vdW and RPBE are single points on those structures. optB88-vdW is close kin to rev-vdW-DF2, so their agreement shows little, and RPBE has no dispersion, so it binds large fragments too weakly. A star marks what is adsorbed. Each fragment is alone in its cell on a clean face, where a film that grows is crowded and rough. Energies are electronic, with no zero-point energy unless they say so. Against 9 binding energies of H, O and small molecules on Ru, Rh and Ir, derived from measurements, the mean absolute error was 0.33 eV (29% of the mean size) in rev-vdW-DF2, 0.49 (43%) in r²SCAN+rVV10, 0.33 (29%) in optB88-vdW and 0.29 (25%) in RPBE. In rev-vdW-DF2, all of them were too strong. RPBE's error is mostly that of NH₃ and two alkanes, which it binds too weakly or not at all. In rev-vdW-DF2, 7 differences between them of over 0.2 eV (0.61 on average) were 25% off, and 100% had the right sign. So rev-vdW-DF2 missed our pass mark (0.2 eV and 25%, with differences under 50% off and 85% right in sign). Trends between faces are barely tested. No measured case had a halogen, a precursor or a large ligand, or was on Mo or a compound."], "members": [{"member": "Co(0001)", "rev-vdW-DF2": 2.22, "r²SCAN+rVV10": 2.47, "optB88-vdW": 2.16, "RPBE": 3.83}, {"member": "Cu(111)", "rev-vdW-DF2": 2.76, "r²SCAN+rVV10": 2.83, "optB88-vdW": 2.67, "RPBE": 4.19}, {"member": "Ir(111)", "rev-vdW-DF2": 1.6, "r²SCAN+rVV10": 1.61, "optB88-vdW": 1.57, "RPBE": 3.25}, {"member": "Mo(110)", "rev-vdW-DF2": 1.61, "r²SCAN+rVV10": 1.73, "optB88-vdW": 1.55, "RPBE": 3.22}, {"member": "Ni(111)", "rev-vdW-DF2": 2.08, "r²SCAN+rVV10": 2.22, "optB88-vdW": 2.0, "RPBE": 3.65}, {"member": "Pt(111)", "rev-vdW-DF2": 1.6, "r²SCAN+rVV10": 1.64, "optB88-vdW": 1.52, "RPBE": 3.11}, {"member": "Rh(111)", "rev-vdW-DF2": 1.72, "r²SCAN+rVV10": 1.75, "optB88-vdW": 1.66, "RPBE": 3.34}, {"member": "Ru(0001)", "rev-vdW-DF2": 1.7, "r²SCAN+rVV10": 1.76, "optB88-vdW": 1.68, "RPBE": 3.37}, {"member": "W(110)", "rev-vdW-DF2": 1.51, "r²SCAN+rVV10": 1.61, "optB88-vdW": 1.47, "RPBE": 3.05}], "agreement": {"margin": 0.05, "all methods but RPBE": {"on_each_member's_sign": {"agree": 9, "disagree": 0}, "on_each_pair's_order": {"agree": 28, "disagree": 0, "too_close_to_tell": 8}}, "all methods": {"on_each_member's_sign": {"agree": 9, "disagree": 0}, "on_each_pair's_order": {"agree": 28, "disagree": 0, "too_close_to_tell": 8}}, "r²SCAN+rVV10 against rev-vdW-DF2": {"on_each_member's_sign": {"agree": 9, "disagree": 0}, "on_each_pair's_order": {"agree": 28, "disagree": 0, "too_close_to_tell": 8}, "mean_difference": 0.0911, "mean_absolute_difference_as_percent_of_the_mean_size": 4.9, "mean_absolute_difference_in_changes_between_members_as_percent_of_their_mean_size": 18.8}, "optB88-vdW against rev-vdW-DF2": {"on_each_member's_sign": {"agree": 9, "disagree": 0}, "on_each_pair's_order": {"agree": 31, "disagree": 0, "too_close_to_tell": 5}, "mean_difference": -0.0578, "mean_absolute_difference_as_percent_of_the_mean_size": 3.1, "mean_absolute_difference_in_changes_between_members_as_percent_of_their_mean_size": 6.4}, "RPBE against rev-vdW-DF2": {"on_each_member's_sign": {"agree": 9, "disagree": 0}, "on_each_pair's_order": {"agree": 32, "disagree": 0, "too_close_to_tell": 4}, "mean_difference": 1.58, "mean_absolute_difference_as_percent_of_the_mean_size": 84.6, "mean_absolute_difference_in_changes_between_members_as_percent_of_their_mean_size": 19.9}}}]}